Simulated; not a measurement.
{"formula": "Y2Ru2Al", "space_group": "Immm", "property": "shifts of the vibrations at Γ with pressure", "method": {"name": "harmonic modes at Γ, from force constants by perturbation theory in r²SCAN, in cells with 2% less and more volume, with the shape and atoms relaxed", "program": "The DFT code, with our own scripts for the modes and their slopes", "known_error": "In our only test on a metal, Sb, the slope was nearly twice the measured one, while in 14 insulators without moments, half of 62 measured slopes, all under 10 cm⁻¹ per GPa, were met within 0.4."}, "notes": ["A Grüneisen parameter is −d ln ν/d ln V, and a slope is that times the frequency over the bulk modulus, both at zero pressure and 0 K.", "In our tests, two codes' Grüneisen parameters differed by up to 0.15 for lines above 170 cm⁻¹, and mostly by up to 0.4 for those from 90 to 150, and none under 90 was compared. For a line near 90 cm⁻¹ that pressure softens fast, they were −5.9 and −4.4.", "In our tests on 20 non-magnetic metals in r²SCAN, 1.5 times the k-points along each axis changed the highest line's Grüneisen parameter by 3% or less in 18, and by 10 and 14% in the other two.", "The k-points can move a metal's low modes far: in our tests a denser mesh raised one by half in one metal, and made a large imaginary one real in another."], "caution": "Some of these results are doubtful; see the notes after them.", "values": {"highest_mode_slope_cm-1_per_GPa": 6.6, "highest_mode_gruneisen_parameter": 2.28, "least_gruneisen_parameter_of_modes_from_50_cm-1": -0.6, "modes": [{"frequency_cm-1": 102, "symmetry": "B1g", "allowed_in": "Raman", "gruneisen_parameter": 2.2, "slope_cm-1_per_GPa": 2.1, "kinetic_energy_and_motion": "Ru 100%"}, {"frequency_cm-1": 108, "symmetry": "B3g", "allowed_in": "Raman", "gruneisen_parameter": 2.4, "slope_cm-1_per_GPa": 2.3, "kinetic_energy_and_motion": "Ru 86%"}, {"frequency_cm-1": 109, "symmetry": "B2u", "allowed_in": "infrared", "gruneisen_parameter": 2.1, "slope_cm-1_per_GPa": 2.0, "kinetic_energy_and_motion": "Y 54%, Ru 46%"}, {"frequency_cm-1": 132, "symmetry": "B3u", "allowed_in": "infrared", "gruneisen_parameter": 1.1, "slope_cm-1_per_GPa": 1.3, "kinetic_energy_and_motion": "Y 56%, Ru 43%"}, {"frequency_cm-1": 141, "symmetry": "B1u", "allowed_in": "infrared", "gruneisen_parameter": 2.3, "slope_cm-1_per_GPa": 3.0, "kinetic_energy_and_motion": "Y 51%, Ru 48%"}, {"frequency_cm-1": 141, "symmetry": "Ag", "allowed_in": "Raman", "gruneisen_parameter": -0.6, "slope_cm-1_per_GPa": -0.7, "kinetic_energy_and_motion": "Y 67%, Ru 33%"}, {"frequency_cm-1": 145, "symmetry": "B3g", "allowed_in": "Raman", "gruneisen_parameter": 0.3, "slope_cm-1_per_GPa": 0.4, "kinetic_energy_and_motion": "Y 86%"}, {"frequency_cm-1": 145, "symmetry": "B2g", "allowed_in": "Raman", "gruneisen_parameter": 0.5, "slope_cm-1_per_GPa": 0.7, "kinetic_energy_and_motion": "Y 100%"}, {"frequency_cm-1": 193, "symmetry": "Ag", "allowed_in": "Raman", "gruneisen_parameter": 1.25, "slope_cm-1_per_GPa": 2.2, "kinetic_energy_and_motion": "Ru 67%, Y 33%"}, {"frequency_cm-1": 249, "symmetry": "B1u", "allowed_in": "infrared", "gruneisen_parameter": 1.0, "slope_cm-1_per_GPa": 2.3, "kinetic_energy_and_motion": "Al 93%"}, {"frequency_cm-1": 267, "symmetry": "B2u", "allowed_in": "infrared", "gruneisen_parameter": 2.08, "slope_cm-1_per_GPa": 5.0, "kinetic_energy_and_motion": "Al 93%"}, {"frequency_cm-1": 321, "symmetry": "B3u", "allowed_in": "infrared", "gruneisen_parameter": 2.28, "slope_cm-1_per_GPa": 6.6, "kinetic_energy_and_motion": "Al 92%"}], "bulk_modulus_GPa": 110, "percent_change_of_axes_for_1_percent_of_volume": {"a": 0.43, "b": 0.12, "c": 0.45}}, "structure": {"cell": {"a": 4.066, "b": 5.767, "c": 8.543}, "sites": [["Y", "4i", 0, 0, 0.2941], ["Ru", "4g", 0, 0.2746, 0], ["Al", "2b", 0, 0.5, 0.5]], "relaxed_in": "r²SCAN", "starting_structure": "a calculated one, made by putting other elements into a structure from the Materials Project or the Crystallography Open Database and relaxing it with the learned potential PET-OMat"}, "ground_state": {"method": "r²SCAN", "program": "dft", "energy_above_hull_meV_per_atom": 0, "magnetic_order": "none"}, "notes_on_the_results": {"notes": ["If it's really a metal, free electrons largely hide the infrared lines.", "A separate calculation of its harmonic spectrum, by frozen waves, found no imaginary mode at its own wavevectors.", "The remaining notes are on the crystal's structure and ground state.", "Learned potentials relaxed some other structures of this formula and put them higher, and DFT didn't calculate them, so one may still be lower."]}, "run_times": {"this_property": ["r²SCAN relaxation in a fixed cell, 6 runs (5 atoms, 864 k-points): from 5 s (2 steps) to 13 s (4 steps) on 16 vCPUs, summing to 51 s.", "r²SCAN DFPT Γ-point phonons with their ground state, 3 runs (5 atoms, 864 k-points): 2.2 to 2.7 min each on 16 vCPUs (AMD EPYC), summing to 7.4 min.", "Together these used 2.2 vCPU-hours."]}}